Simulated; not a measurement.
{"formula": "Ba3ThSe7", "space_group": "Imm2", "property": "the band gap in LAK, TASK, mTASK or HLE17, semilocal stand-ins for a hybrid", "method": {"name": "a meta-GGA made for gaps, starting from the crystal as relaxed in r²SCAN+rVV10", "program": "VASP 6.6.1", "settings": {"functional": "HLE17"}, "run_in": "HLE17", "in_general": "Each meta-GGA is self-consistent on the ground state's structure and magnetic order, without spin–orbit coupling. Against measured gaps, our mean signed errors for s–p semiconductors and for insulators over 4.5 eV were: TASK +0.1 and −0.5 eV, mTASK +0.4 and +0.5, LAK −0.2 and −2.4, HLE17 −0.3 and −1.7, and r²SCAN −0.6 and −2.5. All were low for oxides with empty d shells, and TASK averaged −0.7 in oxides and fluorides. VASP gives the levels, and our own scripts find the band edges. Any check in GPAW calls Libxc through a wrapper of our own for LAK and HLE17, and makes some of its PAW files afresh.", "caveats": ["HLE17's authors scaled its exchange and correlation empirically, partly to match semiconductors' measured band gaps, and this crystal may have been among those used."]}, "values": {"band_gap_in_HLE17_in_eV": 1.36, "excess_of_the_least_direct_gap_over_the_band_gap_in_HLE17_in_eV": 0}, "structure": {"cell": {"a": 5.825, "b": 12.484, "c": 9.534}, "sites": [["Ba", "2a", 0, 0, 0], ["Ba", "4d", 0, 0.2605, 0.2917], ["Th", "2b", 0, 0.5, 0.9072], ["Se", "2a", 0, 0, 0.3493], ["Se", "4c", 0.2955, 0, 0.699], ["Se", "4d", 0, 0.2664, 0.9479], ["Se", "4d", 0, 0.4046, 0.6113]], "relaxed_in": "r²SCAN+rVV10", "starting_structure": "a calculated one from the Materials Project"}, "notes_on_the_results": {"notes": ["Band gap in HLE17, by VASP, on the structure that r²SCAN+rVV10 gave: 1.36 eV, direct, at a point near k = (0.5, 0, 0). Here k is in the reciprocal axes of the conventional cell.", "Band gap in r²SCAN+rVV10 itself, by our DFT code in the ground state: 1.18 eV, indirect, from a point near k = (0.51, 0, 0) to the zone-boundary point k = (0.5, 0.5, 0)."]}, "run_times": {"this_calculation": ["VASP, HLE17 ground state and band-edge search (11 atoms, 32 k-points): 5.6 min on 16 vCPUs (AMD EPYC)."]}}